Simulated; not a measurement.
{"formula": "VMnIrAl", "space_group": "F-43m", "property": "magnetic ground state among collinear orders", "method": {"name": "r²SCAN", "program": "dft", "known_error": "On metals of V to Ni other than oxides and halides in our tests, it told rightly whether a magnet has a net moment or is an antiferromagnet in 82 of 96, made strong magnets' net moments 14% too large on average, and gave moments to 13 of 22 that have no magnetic order. Its competing phases and elements may have used any of our builds. Put on one zero, their energies agreed within 0.13 meV per atom in nine of ten, but about one magnetic run in fifty ended in another state."}, "notes": ["The values leave out spin–orbit coupling."], "structure": {"cell": {"a": 5.878}, "sites": [["V", "4a", 0, 0, 0], ["Mn", "4c", 0.25, 0.25, 0.25], ["Ir", "4d", 0.75, 0.75, 0.75], ["Al", "4b", 0.5, 0.5, 0.5]], "relaxed_in": "r²SCAN", "starting_structure": "a calculated one from the Open Quantum Materials Database"}, "values": {"magnetic_order": "none", "kind_of_order_is_decided_in_this_method": true, "net_moment_μB_per_formula_unit": 0.0}, "ground_state": {"method": "r²SCAN", "program": "dft", "energy_above_hull_meV_per_atom": 51}, "notes_on_the_results": {"notes": ["This is the lowest state found from five collinear starts. With the two compared states relaxed and with the full k-points, the best magnetic state is antiferromagnetic, with moments of up to 3.2 μB, and lies 145 meV per Mn higher."]}}